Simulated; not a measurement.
{"property": "adsorption energy", "adsorbate": "HBr", "adsorbate_name": "hydrogen bromide", "adsorbate_formula": "HBr", "surface": "α-cristobalite SiO₂(101) with 4.9 single silanols per nm²", "series": ["Adsorption of the hydrides of Ge, As, Se and Br on α-cristobalite SiO₂(101) with 4.9 single silanols per nm², changing the element", "Adsorption of the hydrogen halides on α-cristobalite SiO₂(101) with 4.9 single silanols per nm², changing the halogen", "Adsorption of HBr on hydroxylated crystalline oxides, changing the oxide", "Adsorption of HBr on hydroxylated SiO₂, changing its form and face", "Adsorption of HBr on the metals, nitrides and oxides that meet in selective deposition, changing the surface", "Adsorption of HBr on α-cristobalite SiO₂(101), changing how the surface is ended"], "definition": "The energy of the slab with one adsorbate, less those of the relaxed clean slab and the free adsorbate, so that a negative one means binding. It has no zero-point, thermal or spin–orbit term.", "method": "Plane-wave PAW DFT, with a dipole correction and Gaussian smearing of 0.01 eV, extrapolated to none. r²SCAN+rVV10 relaxed the slabs at a cutoff of 570 eV with the Γ point. rev-vdW-DF2, RPBE-D3, HSE06-D3 and ωB97M-V are self-consistent single points on those structures, at 510 eV (570 for ωB97M-V). D3 is the dftd3 library's, with zero damping for RPBE and Becke–Johnson damping for HSE06. The free adsorbate is in a box, at Γ. The DFT code's cutoffs are the middle of a smooth edge, and its single points have its search for lower electronic states. The slab's runs have no spin, and that with the adsorbate was tested for a magnetic state.", "slab": "The slab was cut from the bulk crystal, with two sheets of tetrahedra. Its lowest layers are held at the bulk's places, and their cut bonds are capped with H. Its top was annealed with the learned potential PET-MAD-S 1.6, and r²SCAN+rVV10 then chose among several forms. Its cell has 64 O, 32 Si and 16 H, and one adsorbate on one side, which is 0.61 per nm².", "search": "The learned potential PET-MAD with D3 proposed poses from 80 starts and 24 further moves. DFT took a few steps in 10 trials, and went on to relax 4. The search was for the whole molecule, and didn't look for its reactions, whose products may lie much lower. Starts were put in contact, so a barrier may lie between the gas and a structure here.", "known_errors": "Against 14 measured energies of small molecules on hydroxylated silica, r²SCAN+rVV10 failed our check. It missed them by 0.51 eV on average (95% of their mean), mostly binding too strongly, and changes between like cases by 0.30 eV (326%). The other methods' errors in the energies were 83% in rev-vdW-DF2, 78% in RPBE-D3, 101% in HSE06-D3 and 93% in ωB97M-V. All but one of those cases set a powder against the best site of a small patch of glass, which has deep hollows and strained Si. They leave out additions across a Si–O bond, by a rule made after the first results. On quartz, the one crystal, r²SCAN+rVV10's error was 5%. None of those adsorbates had Br. In 76 adsorptions of molecules on silicon and, less often, its oxide and nitride, mostly weak ones, the mean differences from our values corrected to CCSD(T) were 8% (0.05 eV) for r²SCAN+rVV10, 10% for rev-vdW-DF2, 12% for ωB97M-V, 15% for RPBE-D3 and 17% for HSE06-D3. In 70 random cases, two searches that were at least as thorough as this one differed by over 0.05 eV in five (by up to 1.2 eV, or about 50%), and in a sixth only one of them found a minimum with the molecule whole. So a lower structure is missed in a few per cent or more. In 25 cases, 1.3 to 2 times the area moved the energy by 0.02 eV on average (1%), and 0.19 at most. In 27 cases on nine crystalline faces, a slab half as thick again moved it by 0.01 eV on average (1%) and 0.08 at most, but on rutile TiO₂(110) the thickness moved it by up to 0.3 eV (12%).", "adsorption_energy_eV": {"r²SCAN+rVV10": -0.4, "rev-vdW-DF2": -0.36, "RPBE-D3": -0.3, "HSE06-D3": -0.42, "ωB97M-V": -0.27}, "agreement": "The 5 functionals agree on the sign. They span 0.15 eV, or 37% of r²SCAN+rVV10's value.", "in_r²SCAN+rVV10": {"geometry": {"about": "A bond here is a distance within 0.4 Å of the sum of two covalent radii, or 0.3 Å with H.", "binding": "No atom of it is within bonding distance of the surface. It donates 1 hydrogen bond and accepts 2 hydrogen bonds.", "hydrogen_bonds_ang": [{"adsorbate Br–H···O": 1.55}, {"surface O–H···Br": 2.46}, {"surface O–H···Br": 2.49}], "height_of_its_lowest_Br_over_the_outermost_O_ang": 1.95, "its_most_changed_bonds_free_and_adsorbed_ang": {"Br–H": [[1.418, 1.498]]}, "largest_move_in_the_slab_but_for_H_ang": {"O": 0.53}, "shortest_distance_to_its_periodic_images_ang": 11.89}, "parts_of_the_energy_eV": {"straining_the_slab": 0.21, "straining_the_adsorbate": 0.07, "joining_the_two_in_those_shapes": -0.68}, "rVV10's_term_within_the_whole_eV": -0.09, "bader_charges_e": {"net_on_the_adsorbate's_atoms": -0.02, "at_its_closest_bonds_before_and_after": {"adsorbate H": [0.13, 0.34], "surface O (which had bonds to 1 H and 1 Si)": [-1.45, -1.42], "surface H (which had bonds to 1 O)": [0.62, 0.62], "adsorbate Br": [-0.13, -0.36]}}, "dipole_of_the_free_adsorbate_debye": 0.83, "shift_of_the_vacuum_level_on_adsorption_eV": 0.1, "vibrations": {"about": "Harmonic and unscaled. The slab is fixed. Modes against the surface are rough, and those under 100 cm⁻¹ aren't listed.", "free_per_cm": [2640], "adsorbed_per_cm": [1761, 781, 650], "change_of_zero_point_energy_on_adsorption_eV": 0.05}, "other_relaxed_structures": [{"binding": "No atom of it is within bonding distance of the surface. It donates 1 hydrogen bond and accepts 1 hydrogen bond.", "energy_from_the_same_zero_eV": -0.39}, {"binding": "No atom of it is within bonding distance of the surface. It accepts 1 hydrogen bond.", "energy_from_the_same_zero_eV": -0.29}], "structure": {"about": "In Å, from the slab's nearest atom, with z along the outward normal.", "cell_ang": [[12.857, 0.0, 0.0], [-2.052, 12.692, 0.0], [0.0, 0.0, 25.0]], "adsorbate": ["Br -1.97 1.25 1.96", "H -0.96 0.63 1.05"], "nearest_atoms_of_the_slab": ["O 0.00 0.00 0.00", "H 0.01 -0.97 0.01", "H -3.26 0.01 0.27", "H -3.29 2.82 0.54", "Si 0.18 0.75 -1.46", "O -1.17 1.59 -1.75", "O -3.96 -0.34 -0.29", "O -3.95 3.34 0.06", "O 1.43 1.76 -1.36", "O 0.34 -0.38 -2.59"]}}, "orbital_levels_from_the_vacuum_eV": {"about": "A thin slab's edges differ from a thick crystal's, and may be those of either face. An empty level within 1.2 eV of the vacuum is left out.", "r²SCAN+rVV10": {"clean_slab_over_the_whole_zone": {"highest_filled": -8.31, "lowest_empty": -1.59}, "free_adsorbate": {"highest_filled": -7.74}, "with_the_adsorbate_on_the_mesh": {"highest_filled": -7.97, "lowest_empty": -1.66, "shares_of_those_on_the_adsorbate": [0.9, 0.03]}}, "HSE06": {"clean_slab_over_the_whole_zone": {"highest_filled": -9.17, "lowest_empty": -1.4}, "free_adsorbate": {"highest_filled": -8.37}, "with_the_adsorbate_on_the_mesh": {"highest_filled": -8.56, "lowest_empty": -1.47, "shares_of_those_on_the_adsorbate": [0.91, 0.05]}}}, "runs_below": "They are those on the slab with its adsorbate, and any that ran out of memory. The references' had like inputs, and are left out with their warnings. The first steps were stopped after six on purpose, which the DFT code can call a failure.", "run_times": ["search for poses with the learned potential PET-MAD-S 1.6.0 and D3 (114 atoms): 1,086 s on 16 vCPUs (AMD EPYC).", "r²SCAN+rVV10 first steps from several poses in the DFT code, 3 runs (114 atoms): 137 to 416 s each on 8 vCPUs (AMD EPYC).", "r²SCAN+rVV10 relaxation, 4 runs (114 atoms): 35 to 183 s each on 8 vCPUs (AMD EPYC).", "r²SCAN+rVV10 forces at displaced structures, for vibrations, in the DFT code (114 atoms): 412 s on 8 vCPUs (Intel Xeon).", "r²SCAN+rVV10 single point, 3 runs (114 atoms): 105 to 196 s each on 8 vCPUs (AMD EPYC, Intel Xeon).", "rev-vdW-DF2 and RPBE single points (114 atoms): 46 s on 8 vCPUs (AMD EPYC).", "HSE06 single point (114 atoms): 11 s on one H200.", "ωB97M-V single point (114 atoms): 17 s on one H200."]}